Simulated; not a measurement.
{"material": "amorphous SiO₂/largely crystalline HfO₂ with an oxide layer of 50% Ce and 50% In", "family": "dipole layers between amorphous silica and largely crystalline hafnia", "design": {"dopant": "Ce", "codopant": "In", "share": 50}, "added_cations_1e14_per_cm2": {"Ce": 3.63, "In": 3.63}, "method": "Learned potentials made this structure. NEP89 quenched the two films, and PET-MAD relaxed them, and then, with every mass set to 25 u, melted the middle of the stack at 5000 K, held it at 3200 K for 4.5 ps, cooled it to 1400 K in 9 ps and then to 100 K, and relaxed it. r²SCAN at 500 eV (PAW, Γ point, dipole correction) then relaxed it for up to 12 steps, towards 0.12 eV/Å. Atoms tagged 0 stayed where the potentials put them, and those tagged 2 moved as one body. The undoped stacks' and crystalline oxides' values were calculated beforehand in the DFT code, with the same PAW files. A threshold shift is the vacuum step of a blank, which is the same stack with a layer of HfO₂, less this stack's.", "check_against_measurements": "This method missed its check: for six elements, differences between mean shifts were 0.32 V off, where 0.25 was allowed and predicting no change gives 0.44. That supports a large change's direction, and not its size. The other quantities are unchecked. No measured shift was compared for Ce. No measured shift was compared for In.", "limits": "There is no silicon channel, gate metal or fixed charge, and the layer was put at the interface by hand. The potentials have no explicit long-range electrostatics. PET-MAD's energies favour large dipoles more than r²SCAN's do, so it probably exaggerates differences between layers. The slab's free faces can set its gap. The melt's height is fixed by an assumed volume for each oxide, which the added thickness mostly repeats.", "note": "This is one small glass. Its step scatters from glass to glass by 0.6 to 1.2 V, depending on the layer, so only the mean of many is a prediction. A state's shares are as the DFT code divides it among the atoms, and another division would give other shares.", "zero_of_the_shifts": "The blank only adds HfO₂ to HfO₂, which should shift nothing, yet its vacuum step lies 0.26 ± 0.05 V from that of the stack with no layer, for an unknown cause. So the zero of these shifts is unsure by about that much, and those from the blank were mostly more negative than the measured ones.", "threshold_shift_of_all_cells_V": {"mean": -0.339, "standard_error": 0.061, "cells": 121, "mean_from_the_stack_with_no_layer": -0.083}, "r2SCAN": {"vacuum_step_hafnia_less_silica_eV": -0.634, "slab_gap_eV": 1.038, "highest_filled_state_shares": {"O": 0.95, "Si": 0.0, "Hf": 0.05, "In": 0.0, "Ce": 0.0}, "lowest_empty_state_shares": {"O": 0.04, "Si": 0.0, "Hf": 0.0, "In": 0.0, "Ce": 0.96}, "threshold_shift_V": -0.717, "largest_force_left_eV_per_angstrom": 0.093, "dopants": {"Ce": {"effective_coordination_number": 4.79, "oxygen_bond_angstrom": 2.221, "share_of_its_oxygens_on_Si": 0.5, "share_of_its_oxygens_on_Hf": 0.4}, "In": {"effective_coordination_number": 4.98, "oxygen_bond_angstrom": 2.137, "share_of_its_oxygens_on_Si": 0.58, "share_of_its_oxygens_on_Hf": 0.58}}, "Si_O_Si_bridges": 37, "oxygens_on_one_Si": 22, "O_O_bonds": 0}, "structure_from_the_learned_potentials": {"cell_angstrom": [10.5, 10.5, 29.0], "elements": "O O O O Si O O Si O Si O Si O O O O O Si Si O O Si Si Si O Si O O O Si O O O Si Si O O O Si O Si O O Si O Si O O Si O O O O O Si O O O O O O Si O Si Si O O O Si O O Si O O Hf O O O O O Hf O Hf Hf O O O Hf Hf O Hf Hf O O Hf Hf O O O O O O O O O Hf O O Hf Hf O O O O O O O Hf O O O Hf Hf Hf O Hf Hf O O O Hf O O O Hf O O O Hf O Hf O Hf O In O In Ce Ce O O O O O O O O O O In O O Ce O Ce In", "tags": "1110101011001110101010100111111101010000011100000000000110011100111100011122121222121121222221111111221212212122121121211121112222122112211121221111111111111111111111", "positions_angstrom": [[1.828, 4.869, 11.082], [7.83, 8.185, 9.765], [5.085, 6.371, 18.774], [5.884, 2.443, 5.501], [4.793, 10.216, 14.748], [0.564, 1.267, 5.416], [8.42, 0.87, 14.604], [8.22, 1.629, 8.301], [8.583, 5.784, 9.198], [2.063, 3.292, 11.357], [4.979, 0.571, 7.266], [3.121, 4.092, 7.684], [6.585, 10.419, 11.785], [3.24, 5.982, 16.904], [6.338, 3.583, 13.946], [8.508, 2.124, 5.261], [9.823, 5.131, 11.48], [9.2, 8.319, 5.878], [1.924, 7.05, 8.644], [8.0, 7.351, 5.272], [5.424, 1.014, 9.731], [5.835, 0.018, 8.519], [2.051, 6.577, 17.854], [1.862, 1.843, 8.778], [3.276, 1.653, 5.632], [4.493, 7.692, 9.124], [8.69, 2.179, 9.781], [2.605, 5.45, 8.622], [0.5, 2.707, 11.654], [7.074, 5.027, 13.778], [9.398, 0.554, 11.748], [0.607, 6.715, 9.55], [7.012, 6.582, 7.549], [0.629, 5.98, 11.007], [3.934, 6.487, 6.171], [2.946, 7.917, 9.592], [9.583, 1.3, 7.498], [5.411, 6.386, 5.476], [4.66, 1.943, 6.451], [0.157, 7.94, 5.229], [6.974, 6.236, 5.948], [0.695, 8.139, 14.54], [2.72, 2.467, 10.065], [10.018, 1.641, 10.78], [1.915, 0.639, 7.687], [9.534, 1.0, 5.894], [1.792, 3.168, 7.816], [2.84, 7.321, 5.312], [8.152, 7.243, 8.509], [7.395, 0.229, 8.113], [2.162, 9.77, 5.426], [4.149, 7.168, 7.612], [7.429, 4.682, 5.63], [3.195, 5.057, 6.396], [1.643, 8.293, 5.809], [0.773, 7.156, 12.104], [5.344, 6.885, 10.21], [9.048, 9.944, 5.627], [7.467, 2.858, 7.543], [2.956, 8.095, 13.089], [2.918, 3.145, 12.677], [5.208, 0.649, 11.3], [4.41, 3.12, 7.54], [1.981, 0.748, 6.041], [2.874, 9.683, 12.67], [0.568, 1.284, 9.611], [5.37, 9.054, 8.906], [5.631, 9.052, 14.013], [7.337, 3.072, 5.935], [9.196, 7.953, 7.481], [1.437, 8.235, 7.406], [1.599, 7.26, 13.506], [7.529, 8.81, 20.203], [0.491, 2.954, 20.077], [2.232, 0.528, 23.343], [0.48, 6.927, 23.767], [10.026, 1.998, 17.316], [2.236, 9.775, 21.759], [5.087, 9.388, 19.008], [5.733, 9.782, 21.755], [9.232, 0.53, 23.341], [5.733, 7.255, 21.956], [9.355, 9.374, 19.415], [5.732, 0.532, 23.34], [1.801, 5.786, 14.086], [3.404, 0.042, 13.953], [5.732, 2.005, 21.95], [4.363, 2.806, 14.023], [7.484, 8.369, 22.239], [7.483, 4.487, 23.712], [5.732, 5.782, 23.344], [0.484, 3.115, 22.241], [3.984, 4.486, 23.716], [2.415, 0.792, 17.816], [9.313, 6.242, 19.823], [1.338, 1.731, 16.381], [0.121, 8.0, 20.134], [0.802, 6.239, 16.855], [7.33, 6.11, 19.913], [4.17, 4.563, 15.086], [0.483, 4.485, 23.712], [9.233, 7.25, 21.946], [6.946, 5.614, 12.223], [7.486, 6.929, 23.766], [5.531, 1.168, 14.718], [7.484, 3.119, 22.238], [2.233, 7.248, 21.953], [9.502, 4.7, 18.709], [3.982, 8.367, 22.243], [9.174, 2.771, 18.958], [7.483, 9.737, 23.714], [0.481, 9.734, 23.71], [2.924, 2.459, 15.374], [2.233, 1.998, 21.952], [0.329, 0.38, 15.323], [6.299, 7.428, 16.768], [3.981, 6.928, 23.771], [5.853, 4.627, 19.561], [9.234, 2.001, 21.952], [7.33, 3.134, 20.024], [1.907, 3.593, 17.507], [8.805, 0.454, 16.57], [3.982, 3.118, 22.241], [2.185, 4.55, 15.621], [8.808, 0.816, 19.697], [3.454, 9.681, 17.898], [2.232, 5.778, 23.345], [5.732, 4.533, 21.757], [3.982, 1.678, 23.767], [3.984, 9.736, 23.716], [2.153, 3.87, 19.442], [7.482, 1.679, 23.765], [9.23, 9.778, 21.756], [5.229, 2.011, 12.162], [6.569, 7.792, 18.704], [9.234, 4.528, 21.755], [0.483, 1.676, 23.77], [7.546, 1.779, 17.688], [5.221, 5.665, 16.549], [6.255, 6.089, 14.71], [9.232, 5.781, 23.338], [8.795, 8.991, 15.559], [0.484, 8.364, 22.238], [2.235, 4.527, 21.76], [9.971, 3.91, 13.407], [4.407, 9.739, 16.235], [7.162, 1.62, 13.204], [7.879, 4.468, 10.6], [6.676, 8.113, 11.588], [8.163, 8.265, 12.983], [5.944, 4.219, 17.61], [1.358, 10.088, 12.4], [4.078, 3.495, 19.986], [8.817, 7.504, 18.317], [10.226, 9.783, 17.663], [7.545, 9.771, 17.89], [2.21, 8.17, 17.986], [8.588, 5.103, 14.312], [8.376, 3.062, 12.227], [10.28, 7.976, 16.551], [0.596, 3.404, 15.023], [1.888, 5.814, 19.264], [6.67, 0.681, 19.287], [3.961, 10.093, 11.487], [9.999, 9.883, 13.541], [7.137, 7.994, 14.929]]}, "structure_after_r2SCAN": {"cell_angstrom": [10.5, 10.5, 29.0], "elements": "O O O O Si O O Si O Si O Si O O O O O Si Si O O Si Si Si O Si O O O Si O O O Si Si O O O Si O Si O O Si O Si O O Si O O O O O Si O O O O O O Si O Si Si O O O Si O O Si O O Hf O O O O O Hf O Hf Hf O O O Hf Hf O Hf Hf O O Hf Hf O O O O O O O O O Hf O O Hf Hf O O O O O O O Hf O O O Hf Hf Hf O Hf Hf O O O Hf O O O Hf O O O Hf O Hf O Hf O In O In Ce Ce O O O O O O O O O O In O O Ce O Ce In", "tags": "1110101011001110101010100111111101010000011100000000000110011100111100011122121222121121222221111111221212212122121121211121112222122112211121221111111111111111111111", "positions_angstrom": [[1.875, 4.855, 11.085], [7.809, 8.156, 9.771], [5.207, 6.391, 18.698], [5.884, 2.443, 5.501], [4.926, 10.184, 14.702], [0.564, 1.267, 5.416], [8.546, 0.88, 14.536], [8.22, 1.629, 8.301], [8.639, 5.785, 9.159], [2.118, 3.276, 11.361], [4.979, 0.571, 7.266], [3.121, 4.092, 7.684], [6.645, 10.394, 11.732], [3.36, 5.981, 16.849], [6.429, 3.551, 13.876], [8.508, 2.124, 5.261], [9.872, 5.175, 11.484], [9.2, 8.319, 5.878], [1.935, 7.056, 8.637], [8.0, 7.351, 5.272], [5.47, 1.048, 9.712], [5.835, 0.018, 8.519], [2.141, 6.55, 17.767], [1.862, 1.843, 8.778], [3.276, 1.653, 5.632], [4.495, 7.699, 9.124], [8.696, 2.185, 9.773], [2.615, 5.452, 8.622], [0.546, 2.711, 11.662], [7.113, 5.015, 13.726], [9.421, 0.57, 11.748], [0.635, 6.719, 9.562], [7.012, 6.582, 7.549], [0.702, 5.99, 11.017], [3.934, 6.487, 6.171], [2.952, 7.93, 9.587], [9.583, 1.3, 7.498], [5.411, 6.386, 5.476], [4.66, 1.943, 6.451], [0.157, 7.94, 5.229], [6.974, 6.236, 5.948], [0.871, 8.17, 14.532], [2.745, 2.45, 10.054], [10.027, 1.674, 10.79], [1.915, 0.639, 7.687], [9.534, 1.0, 5.894], [1.792, 3.168, 7.816], [2.84, 7.321, 5.312], [8.152, 7.243, 8.509], [7.395, 0.229, 8.113], [2.162, 9.77, 5.426], [4.149, 7.168, 7.612], [7.429, 4.682, 5.63], [3.195, 5.057, 6.396], [1.643, 8.293, 5.809], [0.884, 7.162, 12.11], [5.338, 6.904, 10.223], [9.048, 9.944, 5.627], [7.467, 2.858, 7.543], [3.085, 8.133, 13.029], [2.996, 3.123, 12.663], [5.273, 0.638, 11.266], [4.41, 3.12, 7.54], [1.981, 0.748, 6.041], [2.975, 9.713, 12.606], [0.561, 1.313, 9.608], [5.367, 9.057, 8.892], [5.798, 9.036, 13.986], [7.337, 3.072, 5.935], [9.196, 7.953, 7.481], [1.437, 8.235, 7.406], [1.751, 7.282, 13.488], [7.658, 8.846, 20.125], [0.626, 2.962, 20.009], [2.376, 0.56, 23.268], [0.624, 6.958, 23.693], [10.119, 2.028, 17.269], [2.38, 9.807, 21.684], [5.186, 9.38, 18.918], [5.877, 9.814, 21.681], [9.376, 0.561, 23.266], [5.877, 7.287, 21.882], [9.488, 9.414, 19.385], [5.876, 0.564, 23.265], [2.003, 5.817, 14.056], [3.588, 0.079, 13.847], [5.876, 2.037, 21.875], [4.448, 2.737, 14.012], [7.628, 8.401, 22.164], [7.627, 4.518, 23.638], [5.876, 5.813, 23.27], [0.628, 3.146, 22.166], [4.128, 4.518, 23.641], [2.58, 0.774, 17.787], [9.452, 6.272, 19.771], [1.443, 1.717, 16.393], [0.272, 8.041, 20.069], [0.898, 6.202, 16.773], [7.467, 6.146, 19.834], [4.293, 4.483, 15.088], [0.627, 4.516, 23.638], [9.377, 7.282, 21.872], [6.991, 5.588, 12.165], [7.63, 6.961, 23.692], [5.668, 1.135, 14.738], [7.628, 3.15, 22.164], [2.377, 7.279, 21.878], [9.641, 4.733, 18.662], [4.126, 8.399, 22.168], [9.306, 2.811, 18.921], [7.627, 9.768, 23.64], [0.625, 9.766, 23.635], [2.987, 2.406, 15.322], [2.377, 2.029, 21.877], [0.448, 0.393, 15.28], [6.51, 7.361, 16.708], [4.125, 6.959, 23.696], [5.985, 4.661, 19.504], [9.378, 2.032, 21.877], [7.462, 3.168, 19.955], [2.032, 3.586, 17.467], [8.901, 0.482, 16.518], [4.126, 3.15, 22.166], [2.297, 4.535, 15.572], [8.901, 0.852, 19.627], [3.542, 9.626, 17.83], [2.376, 5.81, 23.27], [5.876, 4.565, 21.683], [4.126, 1.709, 23.692], [4.128, 9.768, 23.642], [2.288, 3.887, 19.4], [7.626, 1.711, 23.69], [9.374, 9.81, 21.682], [5.299, 1.976, 12.153], [6.708, 7.808, 18.632], [9.378, 4.559, 21.68], [0.627, 1.708, 23.696], [7.639, 1.806, 17.615], [5.338, 5.65, 16.507], [6.274, 6.093, 14.61], [9.376, 5.812, 23.264], [8.944, 9.0, 15.522], [0.628, 8.396, 22.164], [2.379, 4.558, 21.685], [10.048, 3.948, 13.399], [4.447, 9.659, 16.145], [7.264, 1.598, 13.144], [7.964, 4.476, 10.58], [6.699, 8.096, 11.624], [8.268, 8.218, 12.944], [6.08, 4.22, 17.558], [1.462, 10.137, 12.364], [4.223, 3.52, 19.917], [8.977, 7.557, 18.263], [10.346, 9.86, 17.624], [7.631, 9.789, 17.801], [2.23, 8.161, 17.847], [8.625, 5.123, 14.259], [8.479, 3.062, 12.164], [10.474, 8.036, 16.542], [0.687, 3.424, 14.985], [2.002, 5.824, 19.193], [6.769, 0.714, 19.201], [4.028, 10.081, 11.389], [10.107, 9.885, 13.517], [7.317, 7.938, 14.887]]}, "run_times": ["melt and quench of 2 cells with the learned potential PET-MAD, 64 runs (166 atoms): 2,064 to 6,425 s each on 4 vCPUs (AMD EPYC, Intel Xeon).", "r²SCAN relaxation, 127 runs (166 atoms): 439 to 4,465 s each on 16 vCPUs (AMD EPYC, Intel Xeon).", "HSE06 single point, 4 runs (166 atoms): 802 to 1,595 s each on 16 vCPUs (AMD EPYC, Intel Xeon).", "r²SCAN relaxation, with no result as it passed its time limit: 21,604 s on 16 vCPUs (AMD EPYC)."]}